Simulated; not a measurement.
{"step": "Ir(Me-amd)(CO)2* → Ir(CH3NC(CH3)NCH2)(CO)2* + H*", "covered_by": "Al*, 18 in the cell, or 11.2 a nm²", "abbreviations": {"Me-amd": "N,N'-dimethylacetamidinate, C4H9N2"}, "face": "Ir(111)", "about": "Part of a network of reactions for the thermal atomic layer deposition of Ir on itself. The slab was cut from the crystal at rev-vdW-DF2's lattice (a = 3.859 Å), and is 11.1 Å thick, with its lowest 67% of atoms held. In rev-vdW-DF2's tests of this slab with Cl, CO and an adatom, a finer k-mesh than the energies' moved an energy of adsorption by up to 0.02 eV (1.0%), a wider cell (where the site was the same) by 0.05 eV (2.3%), and more held layers by 0.06 eV (2.9%), where the percentages are of those energies' mean size.", "method": "Plane-wave PAW DFT in our DFT code. rev-vdW-DF2 made the structures and vibrations, from starts that learned potentials proposed, and r²SCAN+rVV10, optB88-vdW and RPBE are single points on those structures. optB88-vdW is close kin to rev-vdW-DF2, so their agreement shows little. RPBE has no dispersion, so it binds large fragments too weakly, to the slab and to each other. A star marks what is adsorbed. Energies are electronic, with no zero-point energy unless they say so. PET-MAD ran with D3 dispersion. The slab is Ir150, with its lowest 100 atoms held, in a cell of 1.61 nm² by 30 Å, with a dipole correction. Its k-mesh is 2×2 shifted for structures and 3×3 shifted for energies, which are extrapolated from a Gaussian smearing of 0.2 eV. Each energy had a search for lower electronic states. rev-vdW-DF2's also tested for a magnet, and the other methods have spin only where it found one. In a bond or a structure the slab's atoms are marked (s) and the layer's (l), and z is from the slab's highest atom under the layer alone. Atoms count as bonded within 1.22 times the sum of their covalent radii plus 0.1 Å, and hollows of different stacking aren't told apart. Wavenumbers are with the slab held still, so by the reduced mass the stretch of a bond to one of its atoms is too low, by up to about half where that atom is much the lighter. The layer is held still too, so the stretch of a heavy atom's bond to one of its light atoms can be several times too low. The layer serves as the surface. Its atoms stay near their places in the lowest arrangement found in which all touch the slab, and none of the slab's moves by over about 1.8 Å. Each energy is taken against that layer alone. Whatever the equation names is added to the whole layer. Whether such a layer would form, or last at a process's temperature, isn't tested here. Each reactant and product is at its lowest found, in a cell of its own with the whole layer.", "the_layer_alone_in_rev-vdW-DF2": {"copies_by_their_bonds": {"Al to 3 Ir": 18}, "contacts_of_bonding_length_between_copies": {"Al–Al": 33}}, "search": "The learned potential PET-MAD began 18 scans and 40 guesses with the bonds half made, and refined the lowest. Another search began from a low pose of Ir(Me-amd)(CO)2* that DFT had relaxed. DFT tried only the lowest few paths, and a lower one may exist. Moves between sites are taken to be faster than the step.", "known_errors": ["Against 15 barriers of small molecules on Ru, Rh, Ir and NiAl, derived from measurements (three are those of functionals that match molecular beams, one of them RPBE), the mean absolute error was 0.41 eV (46% of the mean size) in rev-vdW-DF2, 0.50 (55%) in r²SCAN+rVV10, 0.35 (39%) in optB88-vdW and 0.16 (18%) in RPBE. On average rev-vdW-DF2 put the 7 from the gas 0.56 eV (77%) too low, the 5 splittings on the surface 0.29 eV (31%) too low and the 3 recombinations 0.28 eV (22%) too high. In rev-vdW-DF2, 29 differences between them of over 0.2 eV (0.87 on average) were 58% off, and 86% had the right sign. So rev-vdW-DF2 missed our pass mark (0.2 eV and 25%, with differences under 50% off and 85% right in sign). RPBE met it. Trends between faces are barely tested. No measured case had a halogen, a precursor or a large ligand, or was on Mo or a silicide.", "In all 26 whole reactions that were checked against tabulated enthalpies (of metal halides, carbonyls and RuO₄), all four methods put the way from the gaseous precursor to the film too far uphill, by a mean 1.6 to 1.9 eV a molecule (47% to 57% of the mean size). Their spread doesn't show this error, and how it's shared among the steps is unknown.", "That check is of clean faces. Among spectators only two values were checked, water's binding among O on Ru and CO's barrier to burning among O on Rh (with 0.44 of a layer, against the measured 0.5), and the mean absolute error was 0.18 eV (20% of the mean size) in rev-vdW-DF2, 0.33 (37%) in r²SCAN+rVV10, 0.18 (21%) in optB88-vdW and 0.27 (30%) in RPBE. These are too few for a pass.", "A lower arrangement may exist. A fragment that is no step's reactant has seldom had such a start.", "Of 161 random states and tops on covered faces, a search twice as long from another seed found one lower by over 0.1 eV for 29 (18%), by 1.12 eV at most, and only a higher one for 25. It found one for 1 of the 2 that had none.", "In 14 random cases with no spin in the narrower cells, VASP's r²SCAN+rVV10 gave the saddles' heights over their two ends within 0.008 eV of this program's on average (1.0% of their mean size), and 0.04 eV at worst."], "outcome": "The top is a saddle that was converged on DFT's forces, with a negative curvature along its mode. DFT relaxations from its two sides gave the structures before and after it. Those could stop at 0.05 eV/Å, so either may be a shelf and no true minimum.", "top_above_the_reactants_eV": {"covered": {"rev-vdW-DF2": 1.2, "r²SCAN+rVV10": 1.3, "optB88-vdW": 1.22, "RPBE": 1.15, "range": "0.15 eV, 12% of their mean size (0.10 eV without RPBE)"}, "clean": {"rev-vdW-DF2": 0.47, "r²SCAN+rVV10": 0.4, "optB88-vdW": 0.52, "RPBE": 1.27}}, "top_above_the_free_molecule_eV": {"covered": {"rev-vdW-DF2": -2.86, "r²SCAN+rVV10": -3.35, "optB88-vdW": -2.95, "RPBE": -0.88, "range": "2.47 eV, 98% of their mean size (0.49 eV without RPBE)", "signs": "agree"}, "clean": {"rev-vdW-DF2": -2.92, "r²SCAN+rVV10": -3.56, "optB88-vdW": -2.84, "RPBE": -0.19}}, "rise_of_the_top_from_the_clean_face_eV": {"rev-vdW-DF2": 0.06, "r²SCAN+rVV10": 0.21, "optB88-vdW": -0.11, "RPBE": -0.69, "range": "0.90 eV, 336% of their mean size (0.32 eV without RPBE)", "signs": "differ"}, "rates": {"about": "By transition-state theory, at kT/h over the highest in free energy of the top and the two sides, with no tunnelling, diffusion or count of equivalent paths. Where two fragments meet, a constant is per site, and is to be multiplied by both coverages. The adsorbate's atoms vibrate harmonically on a rigid slab, with imaginary modes and those under 50 cm⁻¹ raised to that, which understates the entropy of what is loosely bound. They leave out the layer's own vibrations and the entropy of its arrangements. The products apart have no energy here, so no rise to them is counted.", "°C": [200, 300, 400], "forward": {"rev-vdW-DF2_zero_point_change_to_the_top_eV": -0.18, "rev-vdW-DF2_prefactor_over_the_top_at_300_°C_per_s": "1.9e+13", "log10_rate_constant_per_s": {"rev-vdW-DF2": [2.3, 4.3, 5.7], "r²SCAN+rVV10": [1.2, 3.4, 4.9], "optB88-vdW": [2.0, 4.1, 5.5], "RPBE": [2.8, 4.7, 6.1], "range": [1.6, 1.3, 1.2], "range_without_RPBE": [1.1, 0.9, 0.8]}}, "from_the_gas": {"about": "Of an ideal gas that is trapped at every collision, and then either leaves or takes this step, on 15 sites a nm².", "collisions_per_site_and_s_at_10_Pa": [4400.0, 4000.0, 3700.0], "log10_chance_per_collision": {"rev-vdW-DF2": [0.0, 0.0, 0.0], "r²SCAN+rVV10": [0.0, 0.0, 0.0], "optB88-vdW": [0.0, 0.0, 0.0], "RPBE": [0.0, -0.1, -0.6], "range": [0.0, 0.1, 0.6], "range_without_RPBE": [0.0, 0.0, 0.0]}}}, "in_rev-vdW-DF2": {"apart": {"Ir(Me-amd)(CO)2*": "Ir to 4 Al; N to 2 Al (×2)"}, "along_the_path": {"before": {"eV_against_the_top_on_the_structures_mesh": -1.07, "parting_C2–H4_Å": 1.1, "bonded": "Ir to 4 Al; N to 2 Al (×2)"}, "top": {"eV_against_the_top_on_the_structures_mesh": 0.0, "parting_C2–H4_Å": 1.87, "bonded": "Ir to 4 Al; H to 1 Al; N to 1 Al; N to 2 Al"}, "after": {"eV_against_the_top_on_the_structures_mesh": -0.02, "parting_C2–H4_Å": 2.24, "bonded": "Ir to 4 Al; H to 1 Al; N to 1 Al; N to 2 Al"}}, "at_the_top": {"bonds_to_the_slab_Å": {"Ir1–Al(l)": [2.53, 2.6, 2.69, 2.78], "H4–Al(l)": [1.67], "N6–Al(l)": [2.01], "N12–Al(l)": [1.96, 2.06]}, "own_bonds_Å": {"C2–N6": 1.31, "Ir1–C7": 2.29, "N6–C7": 1.48, "C7–C8": 1.52, "C7–N12": 1.51, "N12–C13": 1.46, "Ir1–C17": 1.92, "C17–O18": 1.16, "Ir1–C19": 1.9, "C19–O20": 1.16}, "bader_charge_e": -3.85, "bader_charges_e": {"Ir1": -1.32, "C2": 0.57, "N6": -1.4, "C7": 0.41, "C8": 0.04, "N12": -1.46, "C13": 0.31, "C17": 0.84, "O18": -1.13, "C19": 0.87, "O20": -1.13}, "work_function_eV": {"the_layer_alone": 4.57, "with_it": 4.27}, "wavenumbers_cm-1": "315i 38 54 60 72 77 99 120 125 142 179 192 232 250 279 310 332 341 355 369 380 405 448 458 476 489 491 548 568 612 724 782 791 997 1027 1044 1058 1094 1106 1139 1192 1347 1361 1387 1414 1426 1444 1450 1464 1551 1929 1956 2888 2908 2935 2963 2992 3012 3048 3095", "structure_Å": "Ir1 0.00 0.00 3.72; C2 2.09 -3.31 4.22; H3 2.60 -4.20 3.85; H4 0.55 -4.05 3.45; H5 1.59 -3.38 5.20; N6 2.37 -2.17 3.66; C7 2.07 -0.83 4.22; C8 2.25 -0.83 5.73; H9 1.44 -1.39 6.21; H10 2.21 0.19 6.14; H11 3.21 -1.29 6.02; N12 3.08 -0.04 3.44; C13 4.02 0.75 4.23; H14 4.72 1.27 3.54; H15 4.63 0.14 4.91; H16 3.51 1.54 4.82; C17 0.12 1.55 4.84; O18 0.23 2.45 5.57; C19 -1.03 -1.28 4.68; O20 -1.60 -2.07 5.31; Al(l) 1.97 0.76 2.05; Al(l) 0.49 -1.68 1.88; Al(l) -1.92 -0.24 1.99; Al(l) -0.49 2.12 2.00; Al(l) 0.53 -4.70 1.92; Al(l) 3.53 -1.57 2.13"}}, "notes": ["Ir(Me-amd)(CO)2* is bound differently on the clean face (Ir to 3 Ir; C to 1 Ir (×2)), so the two faces' values are of unlike states.", "The two faces' tops are bound in unlike ways, so their difference includes a change of path."], "doubts": ["Some of these results are doubtful; see the notes after them."], "notes_on_the_results": {"doubts": ["Ir(Me-amd)(CO)2* moves an atom of the slab or the layer by 1.22 Å, so it doesn't simply lie on the face as that was cut.", "In rev-vdW-DF2 2 of 5 starts of Ir(Me-amd)(CO)2* didn't stay as they were. The lowest of those became Ir(CO)2* + Me-amd*, 0.00 eV below the given state, which may be short-lived.", "The top moves an atom of the slab or the layer by 1.42 Å, so it doesn't simply lie on the face as that was cut."]}, "run_times": ["a search for a fragment's layers with the learned potential PET-MAD (181 atoms): 2,520 s on 16 vCPUs (AMD EPYC).", "anneals by molecular dynamics, and relaxations with a learned potential, and not DFT (168 atoms): 87 s on one shared H100.", "relaxations with a learned potential, and not DFT (168 atoms): 2 s on one shared H100.", "rev-vdW-DF2 relaxation of a slab in our DFT code, 5 runs (168 atoms): 169 to 617 s each on 16 vCPUs (AMD EPYC, AMD EPYC 9755, Intel Xeon).", "a run of our DFT code that needed more memory, 3 runs (168 to 188 atoms): 256 to 781 s each on 16 vCPUs (AMD EPYC, AMD EPYC 9755).", "rev-vdW-DF2 single point on a slab in our DFT code, with a search for lower electronic states, 3 runs (168 to 188 atoms): 1,373 to 1,836 s each on 32 vCPUs (AMD EPYC 9755, Intel Xeon).", "a search for a fragment's poses with the learned potential PET-MAD (188 atoms): 6,034 s on 16 vCPUs (Intel Xeon).", "a search for a step's saddles with the learned potential PET-MAD, 2 runs (188 atoms): 3,607 to 5,638 s each on 16 vCPUs (Intel Xeon, Intel Xeon 6975P-C).", "rev-vdW-DF2 search for a saddle and its ends in our DFT code, with the learned potential PET-MAD choosing the steps, 2 runs (188 atoms): 3,631 to 5,719 s each on 16 vCPUs (Intel Xeon, Intel Xeon 6975P-C).", "r²SCAN+rVV10 single point on a slab in our DFT code, with a search for lower electronic states, 2 runs (168 to 188 atoms): 1,509 to 1,931 s each on 16 vCPUs (AMD EPYC 9755, Intel Xeon).", "optB88-vdW single point on a slab in our DFT code, with a search for lower electronic states, 2 runs (168 to 188 atoms): 177 to 548 s each on 16 vCPUs (AMD EPYC, AMD EPYC 9755).", "RPBE single point on a slab in our DFT code, with a search for lower electronic states, 2 runs (168 to 188 atoms): 310 to 698 s each on 16 vCPUs (AMD EPYC 9755, Intel Xeon).", "rev-vdW-DF2 single point on a slab in our DFT code, with a search for lower electronic states (168 atoms): 373 s on 16 vCPUs (Intel Xeon).", "rev-vdW-DF2 force constants of an adsorbate by finite differences in our DFT code, 4 runs (188 atoms): 2,837 to 4,193 s each on 16 vCPUs (AMD EPYC 9755, Intel Xeon 6975P-C)."]}